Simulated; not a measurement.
{"material": "amorphous SiO₂/largely crystalline HfO₂ with an oxide layer of 50% Nb and 50% Tm", "family": "dipole layers between amorphous silica and largely crystalline hafnia", "design": {"dopant": "Tm", "codopant": "Nb", "share": 50}, "added_cations_1e14_per_cm2": {"Nb": 3.63, "Tm": 3.63}, "method": "Learned potentials made this structure. NEP89 quenched the two films, and PET-MAD relaxed them, and then, with every mass set to 25 u, melted the middle of the stack at 5000 K, held it at 3200 K for 4.5 ps, cooled it to 1400 K in 9 ps and then to 100 K, and relaxed it. r²SCAN in our DFT code at 500 eV (PAW, Γ point, dipole correction) then relaxed it for up to 12 steps, towards 0.12 eV/Å. Atoms tagged 0 stayed where the potentials put them, and those tagged 2 moved as one body. The undoped stacks' and crystalline oxides' values were calculated beforehand in our DFT code, with the same PAW files. A threshold shift is the vacuum step of a blank, which is the same stack with a layer of HfO₂, less this stack's. The learned potential is poor for open 4f shells, so it melted Lu in place of Tm, and only the DFT relaxation tells the two apart. There Tm is trivalent, with its 4f electrons held in the core, so their levels are left out of the gap.", "check_against_measurements": "This method missed its check: for six elements, differences between mean shifts were 0.32 V off, where 0.25 was allowed and predicting no change gives 0.44. That supports a large change's direction, and not its size. The other quantities are unchecked. No measured shift was compared for Nb. No measured shift was compared for Tm.", "limits": "There is no silicon channel, gate metal or fixed charge, and the layer was put at the interface by hand. The potentials have no explicit long-range electrostatics. PET-MAD's energies favour large dipoles more than r²SCAN's do, so it probably exaggerates differences between layers. The slab's free faces can set its gap. The melt's height is fixed by an assumed volume for each oxide, which the added thickness mostly repeats.", "note": "This is one small glass. Its step scatters from glass to glass by 0.6 to 1.2 V, depending on the layer, so only the mean of many is a prediction. A state's shares are as our DFT code divides it among the atoms, and another division would give other shares.", "caution": "Some of these results are doubtful; see the notes after them.", "zero_of_the_shifts": "The blank only adds HfO₂ to HfO₂, which should shift nothing, yet its vacuum step lies 0.26 ± 0.05 V from that of the stack with no layer, for an unknown cause. So the zero of these shifts is unsure by about that much, and those from the blank were mostly more negative than the measured ones. This layer's mean shift is negative from the blank and positive from the stack with no layer, so the calculation doesn't show which way it moves a threshold.", "threshold_shift_of_all_cells_V": {"mean": -0.153, "standard_error": 0.073, "cells": 128, "mean_from_the_stack_with_no_layer": 0.112}, "r2SCAN": {"vacuum_step_hafnia_less_silica_eV": -1.337, "slab_gap_eV": 3.372, "highest_filled_state_shares": {"O": 0.94, "Si": 0.0, "Hf": 0.02, "Nb": 0.02, "Tm": 0.02}, "lowest_empty_state_shares": {"O": 0.34, "Si": 0.01, "Hf": 0.03, "Nb": 0.62, "Tm": 0.01}, "threshold_shift_V": 0.071, "largest_force_left_eV_per_angstrom": 0.089, "dopants": {"Nb": {"effective_coordination_number": 4.88, "oxygen_bond_angstrom": 1.928, "share_of_its_oxygens_on_Si": 0.32, "share_of_its_oxygens_on_Hf": 0.37}, "Tm": {"effective_coordination_number": 4.75, "oxygen_bond_angstrom": 2.184, "share_of_its_oxygens_on_Si": 0.45, "share_of_its_oxygens_on_Hf": 0.5}}, "Si_O_Si_bridges": 42, "oxygens_on_one_Si": 12, "O_O_bonds": 0}, "structure_from_the_learned_potentials": {"cell_angstrom": [10.5, 10.5, 29.0], "elements": "O O Si O O O O O O Si Si O Si Si Si O O O Si O O O Si O O O Si Si O O Si O O O Si O Si O O Si O O O O O Si O Si O Si Si O O Si Si Si O O O O O Si O O O O Si Si O O O O Hf O O Hf Hf O O Hf O O O Hf O O O O O O O O O Hf O O O Hf Hf O O Hf O Hf O O Hf O Hf O Hf O O O Hf O Hf Hf O O O O O Hf Hf O Hf Hf Hf Hf O O O O O O Hf O O O O Hf O O Nb O O O O Tm O O Nb Tm Tm Tm O Nb O O O O O O O Nb O O", "tags": "011110111000001011111011111000010110111000100010011000110110111011010101211221211111222112112222112221111222212121111222221121121111112211222222111111111111111111111111", "positions_angstrom": [[4.499, 5.243, 7.828], [1.997, 2.834, 9.51], [7.699, 5.422, 12.452], [5.135, 6.694, 12.183], [0.878, 8.291, 9.465], [5.368, 9.921, 7.658], [0.504, 6.487, 12.42], [9.919, 2.682, 9.329], [8.63, 8.083, 9.474], [0.792, 3.009, 8.478], [7.914, 2.068, 6.204], [8.447, 5.785, 8.337], [2.76, 0.124, 5.464], [0.438, 2.083, 5.694], [7.738, 6.725, 9.488], [2.792, 8.955, 5.05], [2.141, 8.379, 11.712], [7.117, 0.121, 15.277], [0.724, 8.093, 12.529], [6.112, 6.859, 9.211], [9.689, 10.451, 9.631], [0.823, 3.657, 5.309], [2.424, 8.249, 10.084], [5.976, 1.174, 9.644], [8.337, 1.868, 18.027], [9.091, 4.731, 12.84], [1.61, 2.602, 11.063], [3.788, 9.513, 7.851], [1.086, 4.467, 7.76], [6.609, 2.054, 5.199], [2.963, 7.455, 5.881], [3.346, 6.909, 9.76], [4.731, 3.863, 5.574], [6.421, 4.356, 12.2], [4.648, 6.066, 9.221], [4.02, 1.155, 5.045], [0.264, 9.257, 15.549], [10.028, 8.773, 11.653], [0.538, 1.416, 11.284], [8.201, 5.135, 6.88], [9.337, 1.757, 5.451], [6.716, 5.608, 6.311], [8.386, 1.68, 11.268], [8.079, 3.522, 6.908], [2.84, 0.066, 7.083], [6.01, 0.874, 8.073], [7.878, 6.166, 11.029], [5.057, 2.26, 5.732], [9.622, 5.495, 6.11], [0.228, 4.941, 12.738], [4.912, 5.105, 11.893], [3.342, 8.028, 7.358], [1.396, 0.926, 5.004], [5.08, 5.308, 6.299], [9.939, 8.9, 10.023], [5.646, 7.195, 13.632], [7.493, 1.018, 7.395], [3.748, 4.52, 12.793], [4.694, 0.215, 15.405], [1.676, 6.366, 5.898], [4.769, 4.852, 10.318], [5.865, 9.6, 15.255], [0.941, 3.976, 11.663], [4.261, 6.503, 5.5], [3.31, 9.459, 9.431], [1.693, 9.426, 16.378], [0.707, 5.04, 6.247], [9.674, 1.412, 10.374], [0.707, 1.94, 7.276], [7.59, 4.669, 18.331], [5.08, 1.998, 7.344], [7.396, 2.592, 14.581], [9.176, 4.64, 22.458], [5.709, 10.189, 20.287], [7.433, 9.963, 18.361], [3.925, 2.053, 23.563], [7.425, 2.054, 23.565], [9.228, 2.229, 20.292], [5.674, 6.002, 23.938], [2.076, 8.982, 18.465], [2.275, 7.478, 19.987], [0.486, 7.661, 18.326], [9.174, 7.404, 20.057], [9.238, 8.798, 18.502], [0.421, 8.776, 22.182], [9.178, 3.198, 23.987], [3.924, 8.776, 22.178], [2.247, 2.136, 20.24], [3.959, 10.102, 18.39], [3.929, 6.054, 21.979], [7.578, 7.398, 18.161], [6.136, 2.403, 16.965], [7.419, 8.774, 22.18], [9.169, 9.888, 22.465], [7.423, 6.056, 21.979], [9.17, 0.754, 23.937], [2.177, 4.95, 20.338], [0.453, 6.325, 19.844], [5.672, 9.892, 22.468], [7.429, 3.526, 22.171], [2.174, 3.195, 23.981], [0.462, 0.984, 19.947], [3.876, 2.499, 18.379], [5.558, 3.74, 18.36], [9.207, 4.907, 20.309], [0.425, 6.056, 21.978], [5.677, 4.642, 22.456], [5.673, 0.757, 23.944], [0.422, 7.299, 23.568], [0.368, 10.215, 18.36], [3.923, 7.3, 23.568], [10.123, 3.02, 16.155], [9.169, 8.444, 23.992], [5.655, 4.921, 20.212], [9.321, 3.488, 18.717], [9.505, 5.646, 16.117], [7.487, 6.16, 19.832], [0.423, 2.052, 23.561], [2.172, 6.0, 23.934], [3.927, 3.524, 22.169], [2.173, 0.753, 23.934], [0.421, 0.805, 21.978], [3.777, 5.051, 18.294], [7.558, 0.968, 19.79], [7.419, 7.3, 23.569], [0.44, 4.879, 18.326], [2.191, 3.575, 18.77], [2.172, 9.887, 22.462], [5.693, 8.941, 18.505], [3.916, 6.339, 19.91], [5.144, 1.715, 13.128], [9.199, 10.119, 20.287], [2.146, 10.127, 20.253], [5.676, 5.337, 16.756], [3.931, 0.805, 21.98], [2.173, 8.443, 23.99], [4.037, 1.06, 19.848], [2.047, 3.492, 16.702], [7.42, 0.806, 21.981], [0.425, 3.525, 22.167], [5.67, 8.447, 23.996], [2.177, 4.639, 22.456], [9.173, 6.002, 23.936], [5.676, 3.2, 23.982], [5.796, 1.93, 15.216], [5.881, 8.765, 13.822], [5.931, 8.453, 16.416], [0.885, 4.589, 14.168], [4.59, 6.706, 14.746], [6.428, 2.065, 11.406], [0.607, 8.564, 14.075], [7.139, 6.376, 13.744], [3.989, 6.286, 16.528], [1.398, 1.448, 16.28], [8.63, 1.467, 15.939], [7.568, 6.378, 16.352], [10.331, 0.342, 15.33], [3.517, 2.68, 13.486], [2.17, 1.86, 14.365], [5.918, 2.208, 19.76], [5.65, 7.447, 19.865], [0.574, 2.306, 18.407], [3.848, 7.606, 17.897], [3.008, 2.186, 11.696], [9.49, 8.628, 16.369], [0.598, 4.681, 16.036], [2.225, 5.999, 16.168], [4.451, 3.277, 15.079]]}, "structure_after_r2SCAN": {"cell_angstrom": [10.5, 10.5, 29.0], "elements": "O O Si O O O O O O Si Si O Si Si Si O O O Si O O O Si O O O Si Si O O Si O O O Si O Si O O Si O O O O O Si O Si O Si Si O O Si Si Si O O O O O Si O O O O Si Si O O O O Hf O O Hf Hf O O Hf O O O Hf O O O O O O O O O Hf O O O Hf Hf O O Hf O Hf O O Hf O Hf O Hf O O O Hf O Hf Hf O O O O O Hf Hf O Hf Hf Hf Hf O O O O O O Hf O O O O Hf O O Nb O O O O Tm O O Nb Tm Tm Tm O Nb O O O O O O O Nb O O", "tags": "011110111000001011111011111000010110111000100010011000110110111011010101211221211111222112112222112221111222212121111222221121121111112211222222111111111111111111111111", "positions_angstrom": [[4.499, 5.243, 7.828], [2.114, 2.753, 9.375], [8.118, 5.171, 12.355], [5.57, 6.494, 12.206], [1.038, 8.067, 9.468], [5.368, 9.921, 7.658], [0.808, 6.292, 12.499], [10.016, 2.59, 9.414], [8.757, 8.047, 9.541], [0.792, 3.009, 8.478], [7.914, 2.068, 6.204], [8.447, 5.785, 8.337], [2.76, 0.124, 5.464], [0.438, 2.083, 5.694], [7.864, 6.692, 9.535], [2.792, 8.955, 5.05], [2.373, 8.252, 11.684], [7.868, -0.175, 15.104], [1.005, 7.899, 12.507], [6.238, 6.813, 9.298], [10.064, 10.302, 9.626], [0.823, 3.657, 5.309], [2.584, 8.139, 10.064], [6.09, 1.154, 9.643], [9.184, 1.319, 17.987], [9.498, 4.452, 12.735], [1.954, 2.519, 10.963], [3.788, 9.513, 7.851], [1.086, 4.467, 7.76], [6.609, 2.054, 5.199], [2.963, 7.455, 5.881], [3.531, 6.838, 9.774], [4.731, 3.863, 5.574], [6.804, 4.145, 12.102], [4.801, 5.979, 9.252], [4.02, 1.155, 5.045], [0.89, 8.866, 15.581], [10.261, 8.56, 11.68], [0.877, 1.344, 11.259], [8.201, 5.135, 6.88], [9.337, 1.757, 5.451], [6.716, 5.608, 6.311], [8.704, 1.316, 11.317], [8.079, 3.522, 6.908], [2.84, 0.066, 7.083], [6.01, 0.874, 8.073], [8.193, 5.997, 10.98], [5.057, 2.26, 5.732], [9.622, 5.495, 6.11], [0.634, 4.72, 12.736], [5.28, 4.922, 11.89], [3.342, 8.028, 7.358], [1.396, 0.926, 5.004], [5.08, 5.308, 6.299], [10.148, 8.744, 10.054], [6.211, 6.96, 13.61], [7.493, 1.018, 7.395], [4.221, 4.293, 12.876], [5.443, -0.145, 15.465], [1.676, 6.366, 5.898], [4.981, 4.753, 10.325], [6.654, 9.292, 15.231], [1.343, 3.911, 11.555], [4.261, 6.503, 5.5], [3.366, 9.425, 9.434], [2.391, 8.959, 16.265], [0.707, 5.04, 6.247], [9.992, 1.24, 10.401], [0.707, 1.94, 7.276], [8.511, 3.992, 18.425], [5.08, 1.998, 7.344], [7.863, 2.186, 14.131], [10.201, 4.022, 22.411], [6.688, 9.584, 20.243], [8.422, 9.379, 18.381], [4.949, 1.435, 23.516], [8.449, 1.436, 23.518], [10.228, 1.616, 20.217], [6.698, 5.384, 23.891], [3.033, 8.389, 18.4], [3.282, 6.872, 19.885], [1.434, 7.092, 18.292], [10.146, 6.788, 20.039], [10.19, 8.22, 18.568], [1.445, 8.158, 22.135], [10.202, 2.579, 23.94], [4.949, 8.157, 22.132], [3.254, 1.542, 20.166], [4.932, 9.485, 18.331], [4.953, 5.436, 21.933], [8.488, 6.844, 18.166], [7.134, 2.1, 16.666], [8.443, 8.156, 22.133], [10.194, 9.27, 22.418], [8.447, 5.437, 21.933], [10.195, 0.136, 23.891], [3.194, 4.334, 20.273], [1.44, 5.724, 19.804], [6.697, 9.274, 22.421], [8.454, 2.907, 22.125], [3.198, 2.577, 23.934], [1.462, 0.402, 19.92], [4.853, 1.864, 18.261], [6.574, 3.132, 18.304], [10.238, 4.305, 20.264], [1.45, 5.438, 21.931], [6.702, 4.024, 22.41], [6.698, 0.139, 23.897], [1.446, 6.681, 23.521], [1.334, 9.625, 18.366], [4.948, 6.682, 23.521], [10.828, 2.671, 16.343], [10.193, 7.825, 23.945], [6.623, 4.309, 20.191], [10.286, 2.897, 18.631], [10.383, 5.297, 16.231], [8.456, 5.532, 19.791], [1.448, 1.434, 23.515], [3.197, 5.382, 23.887], [4.952, 2.906, 22.123], [3.197, 0.135, 23.888], [1.445, 0.187, 21.932], [4.808, 4.41, 18.22], [8.548, 0.395, 19.752], [8.444, 6.681, 23.522], [1.42, 4.323, 18.292], [3.194, 2.98, 18.668], [3.197, 9.269, 22.416], [6.69, 8.342, 18.495], [4.914, 5.704, 19.871], [5.448, 1.315, 13.074], [10.198, 9.516, 20.274], [3.15, 9.512, 20.194], [6.712, 5.012, 16.645], [4.955, 0.187, 21.934], [3.197, 7.825, 23.944], [5.009, 0.446, 19.772], [2.845, 2.948, 16.626], [8.445, 0.187, 21.934], [1.45, 2.907, 22.121], [6.694, 7.828, 23.95], [3.201, 4.021, 22.41], [10.198, 5.384, 23.889], [6.7, 2.581, 23.936], [6.378, 1.59, 15.004], [6.486, 8.518, 13.777], [6.94, 8.134, 16.345], [1.327, 4.239, 14.123], [5.269, 6.446, 14.796], [6.784, 1.841, 11.443], [1.01, 8.352, 14.04], [7.685, 6.133, 13.66], [4.926, 5.666, 16.49], [2.105, 0.92, 16.316], [9.227, 1.305, 15.819], [8.56, 6.362, 16.147], [10.885, -0.063, 15.546], [3.926, 2.395, 13.447], [2.632, 1.498, 14.304], [6.876, 1.592, 19.657], [6.608, 6.835, 19.846], [1.556, 1.711, 18.375], [4.836, 7.014, 17.795], [3.363, 2.147, 11.613], [10.207, 8.057, 16.384], [1.429, 4.292, 16.05], [3.082, 5.412, 16.174], [5.024, 2.936, 15.014]]}, "notes_on_the_results": {"known_limit": "Where our DFT code holds a lanthanide's 4f shell in the core, it uses pslibrary's PAW files with an added f projector. That projector was set by agreement with VASP, so a repeat in VASP isn't wholly independent. "}, "run_times": ["melt and quench of 2 cells with the learned potential PET-MAD, 64 runs (168 atoms): 2,195 to 6,364 s each on 4 vCPUs (AMD EPYC, Intel Xeon).", "r²SCAN relaxation in our DFT code, 128 runs (168 atoms): 156 to 834 s each on 16 vCPUs (AMD EPYC, Intel Xeon).", "HSE06 single point in our DFT code, 4 runs (168 atoms): 662 to 961 s each on 16 vCPUs (AMD EPYC)."]}